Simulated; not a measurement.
{"material": "amorphous Ge₂₈Sb₁₇S₅₅", "family": "chalcogenide glasses", "design": {"Ge": 28, "As": 0, "Sb": 17, "Si": 0, "Ga": 0, "chalcogens": {"S": 100}}, "nominal_atomic_percent": {"Ge": 28, "Sb": 17, "S": 55.0}, "method": "A learned potential (a NEP fitted to r²SCAN-D3) cooled 16 melts of about 400 atoms from 1400 K at 0.5 K/ps in LAMMPS. The melts were cooled under 0.1 GPa, which was then released. The densities and neighbours are the potential's, at 300 K, over the 16 that stayed amorphous. The mean coordination counts an atom's neighbours, which lie within 1.18 times the sum of the covalent radii. The neighbours are counted in the same way. The rest are means over small cells, which the potential quenched faster. r²SCAN-D3 in the DFT code relaxed the atoms without spin, in a cell whose volume the potential had set, and HSE06 was run on the result. A gap lies between a cell's highest filled and lowest empty levels at Γ. The gap without tail states leaves about four orbitals per hundred atoms out of each band. The formation energy is from the elements' crystals, with no correction. The quench is many orders of magnitude faster than any real melt's, and the glass has no hydrogen or pores, so a deposited film may be denser or lighter. This composition may crystallise or unmix when it is really melted. In tests r²SCAN-D3 lowered the potential's resting cells by 20 to 75 meV/atom, so the potential's structures are approximate.", "check_against_measurements": {"summary": "This method's density was compared with 44 bulk chalcogenide glasses. It was 5% low on average and 12% low at worst, and a change between any two was off by 4.4% (root mean square). Between like glasses of one series it did no better than keeping the volume of an atom constant. The error follows the composition, for a reason that is unchecked. Ge–As–Se glasses with at most 25% Ge and at least 60% Se were 6 to 10% too light and GeS₂ 12%, while selenides with 33 to 40% Ge were within 2%, glasses with Ga within about 3%, and tellurides 0 to 5% too light. The number density is the same quantity over the known mean mass, so it has the same errors. No deposited film was compared, and nor was any gap, formation energy or coordination number.", "properties": {"density": {"bar": "met", "least_change_taken_as_resolved": "13%"}, "number density": {"bar": "met", "least_change_taken_as_resolved": "13%"}}}, "density_g_per_cm3": {"mean": 3.613, "standard_error": 0.012}, "atoms_per_nm3": {"mean": 37.091, "standard_error": 0.118}, "mean_coordination": {"mean": 2.736, "standard_error": 0.005}, "formation_energy_ev_per_atom": {"mean": -0.202, "standard_error": 0.003}, "r2scan_gap_ev": {"mean": 0.881, "standard_error": 0.081}, "r2scan_gap_without_tail_states_ev": {"mean": 1.817, "standard_error": 0.028}, "hse06_gap_ev": {"mean": 1.227, "standard_error": 0.096}, "hse06_gap_without_tail_states_ev": {"mean": 2.264, "standard_error": 0.03}, "each_glass_density_g_per_cm3": [3.541, 3.598, 3.554, 3.571, 3.565, 3.685, 3.598, 3.67, 3.627, 3.661, 3.67, 3.669, 3.606, 3.596, 3.62, 3.584], "neighbours": {"Ge": {"Ge": {"number": 0.42, "distance_angstrom": 2.546}, "Sb": {"number": 0.246, "distance_angstrom": 2.744}, "S": {"number": 3.054, "distance_angstrom": 2.291}}, "Sb": {"Ge": {"number": 0.405, "distance_angstrom": 2.744}, "Sb": {"number": 0.706, "distance_angstrom": 2.947}, "S": {"number": 1.915, "distance_angstrom": 2.522}}, "S": {"Ge": {"number": 1.555, "distance_angstrom": 2.291}, "Sb": {"number": 0.592, "distance_angstrom": 2.522}}}, "small_cells": {"asked": 6, "relaxed": 6, "with_hse06": 6, "whose_relaxation_ended_early": 0, "with_crystalline_order": 0}, "run_times": ["a learned potential's quench at 0.5 K/ps in LAMMPS, 4 melts to a run, 4 runs (400 atoms): 6,398 to 7,802 s each on 4 vCPUs (AMD EPYC).", "a learned potential's quench of 6 small cells in LAMMPS (82 atoms): 277 s on 4 vCPUs (AMD EPYC).", "r²SCAN-D3 relaxation, 6 runs (82 atoms): 118 to 686 s each on 16 vCPUs (AMD EPYC, Intel Xeon).", "r²SCAN-D3 single point, 6 runs (82 atoms): 7 to 17 s each on 16 vCPUs (AMD EPYC, Intel Xeon).", "HSE06 single point, 6 runs (82 atoms): 14 to 41 s each on 16 vCPUs (AMD EPYC, Intel Xeon)."]}